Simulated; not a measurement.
{"material": "amorphous SiO₂/largely crystalline HfO₂ with an oxide layer of 75% Sn and 25% Ge", "family": "dipole layers between amorphous silica and largely crystalline hafnia", "design": {"dopant": "Sn", "codopant": "Ge", "share": 25}, "added_cations_1e14_per_cm2": {"Ge": 1.81, "Sn": 5.44}, "method": "Learned potentials made this structure. NEP89 quenched the two films, and PET-MAD relaxed them, and then, with every mass set to 25 u, melted the middle of the stack at 5000 K, held it at 3200 K for 4.5 ps, cooled it to 1400 K in 9 ps and then to 100 K, and relaxed it. r²SCAN at 500 eV (PAW, Γ point, dipole correction) then relaxed it for up to 12 steps, towards 0.12 eV/Å. Atoms tagged 0 stayed where the potentials put them, and those tagged 2 moved as one body. The undoped stacks' and crystalline oxides' values were calculated beforehand in the DFT code, with the same PAW files. A threshold shift is the vacuum step of a blank, which is the same stack with a layer of HfO₂, less this stack's.", "check_against_measurements": "This method missed its check: for six elements, differences between mean shifts were 0.32 V off, where 0.25 was allowed and predicting no change gives 0.44. That supports a large change's direction, and not its size. The other quantities are unchecked. No measured shift was compared for Ge. No measured shift was compared for Sn.", "limits": "There is no silicon channel, gate metal or fixed charge, and the layer was put at the interface by hand. The potentials have no explicit long-range electrostatics. PET-MAD's energies favour large dipoles more than r²SCAN's do, so it probably exaggerates differences between layers. The slab's free faces can set its gap. The melt's height is fixed by an assumed volume for each oxide, which the added thickness mostly repeats.", "note": "This is one small glass. Its step scatters from glass to glass by 0.6 to 1.2 V, depending on the layer, so only the mean of many is a prediction. A state's shares are as the DFT code divides it among the atoms, and another division would give other shares.", "zero_of_the_shifts": "The blank only adds HfO₂ to HfO₂, which should shift nothing, yet its vacuum step lies 0.26 ± 0.05 V from that of the stack with no layer, for an unknown cause. So the zero of these shifts is unsure by about that much, and those from the blank were mostly more negative than the measured ones.", "threshold_shift_of_all_cells_V": {"mean": 0.03, "standard_error": 0.074, "cells": 123, "mean_from_the_stack_with_no_layer": 0.295}, "r2SCAN": {"vacuum_step_hafnia_less_silica_eV": -2.203, "slab_gap_eV": 2.968, "highest_filled_state_shares": {"O": 0.96, "Si": 0.02, "Hf": 0.02, "Sn": 0.01, "Ge": 0.0}, "lowest_empty_state_shares": {"O": 0.58, "Si": 0.01, "Hf": 0.07, "Sn": 0.34, "Ge": 0.01}, "threshold_shift_V": 1.149, "largest_force_left_eV_per_angstrom": 0.438, "dopants": {"Ge": {"effective_coordination_number": 3.85, "oxygen_bond_angstrom": 1.769, "share_of_its_oxygens_on_Si": 0.25, "share_of_its_oxygens_on_Hf": 0.75}, "Sn": {"effective_coordination_number": 4.94, "oxygen_bond_angstrom": 2.032, "share_of_its_oxygens_on_Si": 0.32, "share_of_its_oxygens_on_Hf": 0.71}}, "Si_O_Si_bridges": 44, "oxygens_on_one_Si": 9, "O_O_bonds": 0}, "structure_from_the_learned_potentials": {"cell_angstrom": [10.5, 10.5, 29.0], "elements": "O Si O O O Si Si Si Si O O Si O O Si O O Si O O O Si O O O O O Si Si Si O O O O O Si O Si O Si O O O Si Si O O O Si Si O O Si O Si O O O O O O Si O O Si O O O O O O Si Hf O O Hf O Hf O Hf O O Hf O Hf O O O O O Hf Hf Hf O O Hf O O O Hf O Hf O Hf O O O O Hf Hf Hf Hf O Hf O O O Hf O O O O O Hf O Hf O O O O Hf O O O O Hf O O O O O Hf O O Sn O O O O O O Sn Ge O Ge O Sn Sn O O O O O Sn O Sn O O", "tags": "000101101000011110101101111000110100010111000001100111101000011001010111222211211122221111112221221122221111221112222112212122111112211121222211111111111111111111111111", "positions_angstrom": [[9.705, 2.914, 5.133], [5.353, 4.503, 6.544], [2.316, 9.972, 5.658], [6.024, 3.74, 10.443], [0.91, 6.389, 7.474], [9.456, 7.159, 11.732], [5.804, 0.15, 11.532], [0.956, 6.766, 5.874], [2.011, 7.334, 11.44], [6.154, 0.969, 7.74], [7.594, 1.298, 5.571], [10.492, 2.656, 8.284], [0.578, 3.699, 7.188], [7.547, 8.794, 9.662], [4.788, 2.713, 10.688], [1.735, 7.398, 9.825], [1.53, 10.255, 10.432], [9.18, 1.547, 5.91], [5.253, 10.184, 10.041], [6.654, 5.392, 6.165], [0.998, 4.128, 11.699], [1.255, 0.408, 11.916], [1.204, 1.643, 8.661], [2.622, 0.75, 12.695], [3.424, 4.512, 14.108], [5.304, 1.668, 11.79], [8.93, 3.547, 12.062], [7.882, 5.614, 7.17], [3.874, 9.891, 6.194], [2.011, 6.292, 8.659], [0.531, 7.104, 12.072], [6.437, 6.297, 9.818], [5.508, 2.968, 6.027], [2.853, 5.952, 11.666], [10.183, 0.298, 5.56], [0.75, 9.684, 6.123], [4.953, 0.424, 5.492], [7.73, 7.224, 9.424], [9.308, 1.839, 7.508], [2.381, 4.576, 10.981], [9.607, 10.46, 9.702], [3.481, 3.456, 11.225], [0.666, 5.363, 5.051], [6.073, 1.426, 6.174], [3.725, 6.947, 6.357], [9.153, 5.271, 6.326], [5.13, 4.514, 8.165], [2.135, 4.844, 9.378], [10.251, 3.143, 11.294], [10.303, 4.247, 5.867], [4.221, 5.457, 5.899], [9.983, 3.265, 9.686], [0.656, 0.112, 9.108], [7.432, 0.232, 11.372], [6.311, 4.766, 9.265], [3.804, 10.355, 7.759], [0.267, 1.659, 11.699], [2.442, 7.147, 5.421], [4.506, 8.368, 6.12], [0.769, 9.697, 7.757], [0.193, 8.203, 5.658], [9.576, 6.278, 15.436], [5.288, 9.771, 12.794], [7.91, 7.113, 7.821], [4.909, 0.551, 8.708], [8.6, 10.272, 14.6], [7.689, 4.542, 8.391], [4.366, 1.96, 9.313], [3.37, 6.848, 7.953], [2.83, 8.492, 12.133], [9.059, 6.692, 10.209], [8.459, 9.739, 10.618], [0.969, 6.573, 23.51], [0.961, 2.571, 21.942], [0.969, 5.096, 22.126], [4.467, 1.319, 23.522], [1.258, 1.171, 18.429], [1.387, 1.37, 16.238], [2.719, 5.422, 23.942], [0.764, 2.608, 19.785], [8.062, 5.79, 15.322], [6.223, 3.743, 20.287], [6.217, 3.982, 22.416], [6.219, 0.171, 23.949], [0.966, 1.316, 23.522], [7.965, 10.35, 22.128], [6.326, 8.806, 20.376], [5.13, 9.438, 18.244], [2.691, 8.963, 20.29], [2.66, 3.35, 20.218], [6.097, 5.288, 17.786], [4.571, 2.667, 19.802], [7.968, 6.572, 23.513], [4.464, 7.82, 21.935], [0.967, 10.351, 22.121], [1.698, 4.268, 14.914], [2.716, 2.613, 23.897], [7.962, 2.572, 21.937], [8.005, 9.543, 18.482], [7.828, 2.532, 19.692], [6.22, 7.862, 23.89], [7.967, 1.321, 23.521], [4.468, 10.347, 22.134], [2.717, 3.98, 22.421], [5.328, 6.282, 16.28], [9.537, 1.36, 19.778], [9.567, 3.811, 20.267], [2.404, 6.507, 19.139], [6.217, 9.234, 22.418], [9.716, 9.237, 22.407], [7.983, 1.336, 15.736], [4.632, 1.927, 16.323], [4.397, 4.215, 18.444], [4.468, 6.567, 23.517], [2.711, 7.865, 23.888], [9.71, 2.616, 23.898], [7.963, 7.822, 21.928], [1.081, 7.788, 19.814], [7.711, 6.496, 18.52], [9.718, 5.427, 23.94], [4.467, 5.096, 22.127], [10.048, 6.254, 16.992], [9.718, 7.867, 23.878], [4.529, 8.162, 19.693], [4.464, 2.568, 21.937], [2.716, 9.233, 22.413], [5.199, 6.51, 19.083], [7.859, 3.967, 18.202], [0.792, 8.711, 17.942], [6.278, 4.72, 13.222], [8.115, 7.943, 19.796], [9.719, 0.172, 23.938], [6.218, 5.421, 23.941], [9.884, 9.134, 20.18], [2.538, 3.282, 16.597], [9.401, 5.217, 18.576], [2.713, 0.17, 23.941], [9.855, 6.627, 19.926], [7.967, 5.099, 22.125], [0.97, 7.821, 21.924], [6.214, 2.613, 23.892], [9.716, 3.984, 22.421], [2.126, 5.992, 16.318], [6.06, 0.852, 15.614], [2.578, 4.885, 17.987], [8.649, 6.354, 12.83], [7.303, 1.436, 17.852], [3.149, 8.359, 15.028], [0.826, 2.506, 14.792], [9.78, 0.999, 16.799], [0.489, 9.836, 12.894], [9.984, 10.404, 18.464], [10.117, 9.573, 14.343], [10.224, 7.819, 15.02], [6.403, 0.066, 18.614], [0.737, 4.142, 18.423], [5.184, 5.072, 14.739], [3.473, 9.698, 13.584], [6.249, 1.124, 20.07], [9.018, 8.737, 11.772], [8.252, 2.961, 14.819], [3.181, 0.83, 15.464], [0.92, 9.938, 15.524], [1.568, 8.0, 16.141], [4.444, 1.494, 18.222], [8.212, 4.548, 13.588], [10.491, 5.253, 14.569], [5.6, 3.689, 16.161]]}, "structure_after_r2SCAN": {"cell_angstrom": [10.5, 10.5, 29.0], "elements": "O Si O O O Si Si Si Si O O Si O O Si O O Si O O O Si O O O O O Si Si Si O O O O O Si O Si O Si O O O Si Si O O O Si Si O O Si O Si O O O O O O Si O O Si O O O O O O Si Hf O O Hf O Hf O Hf O O Hf O Hf O O O O O Hf Hf Hf O O Hf O O O Hf O Hf O Hf O O O O Hf Hf Hf Hf O Hf O O O Hf O O O O O Hf O Hf O O O O Hf O O O O Hf O O O O O Hf O O Sn O O O O O O Sn Ge O Ge O Sn Sn O O O O O Sn O Sn O O", "tags": "000101101000011110101101111000110100010111000001100111101000011001010111222211211122221111112221221122221111221112222112212122111112211121222211111111111111111111111111", "positions_angstrom": [[9.705, 2.914, 5.133], [5.353, 4.503, 6.544], [2.316, 9.972, 5.658], [6.118, 3.674, 10.396], [0.91, 6.389, 7.474], [9.439, 7.175, 11.794], [5.831, 0.136, 11.517], [0.956, 6.766, 5.874], [2.018, 7.4, 11.416], [6.154, 0.969, 7.74], [7.594, 1.298, 5.571], [10.492, 2.656, 8.284], [0.578, 3.699, 7.188], [7.597, 8.788, 9.662], [4.857, 2.694, 10.659], [1.748, 7.43, 9.807], [1.717, 10.279, 10.302], [9.18, 1.547, 5.91], [5.281, 10.18, 10.03], [6.654, 5.392, 6.165], [1.167, 4.177, 11.855], [1.412, 0.47, 11.75], [1.204, 1.643, 8.661], [2.724, 0.766, 12.606], [3.547, 4.296, 13.698], [5.337, 1.661, 11.79], [9.076, 3.684, 11.962], [7.882, 5.614, 7.17], [3.874, 9.891, 6.194], [2.011, 6.292, 8.659], [0.53, 7.05, 11.997], [6.379, 6.296, 9.789], [5.508, 2.968, 6.027], [2.934, 6.05, 11.654], [10.183, 0.298, 5.56], [0.75, 9.684, 6.123], [4.953, 0.424, 5.492], [7.691, 7.209, 9.431], [9.308, 1.839, 7.508], [2.502, 4.651, 10.991], [9.694, 10.424, 9.765], [3.6, 3.538, 11.155], [0.666, 5.363, 5.051], [6.073, 1.426, 6.174], [3.725, 6.947, 6.357], [9.153, 5.271, 6.326], [5.13, 4.514, 8.165], [2.122, 4.869, 9.423], [10.401, 3.236, 11.237], [10.303, 4.247, 5.867], [4.221, 5.457, 5.899], [10.108, 3.417, 9.652], [0.71, 0.109, 9.085], [7.462, 0.249, 11.348], [6.314, 4.754, 9.249], [3.804, 10.355, 7.759], [0.489, 1.776, 11.492], [2.442, 7.147, 5.421], [4.506, 8.368, 6.12], [0.769, 9.697, 7.757], [0.193, 8.203, 5.658], [9.565, 6.422, 14.972], [5.324, 9.73, 12.754], [7.91, 7.113, 7.821], [4.909, 0.551, 8.708], [8.663, 10.23, 14.379], [7.689, 4.542, 8.391], [4.355, 1.946, 9.32], [3.37, 6.848, 7.953], [2.736, 8.543, 12.233], [8.911, 6.599, 10.364], [8.492, 9.74, 10.625], [1.226, 6.703, 23.07], [1.217, 2.701, 21.502], [1.226, 5.226, 21.686], [4.724, 1.449, 23.083], [1.496, 1.287, 18.064], [1.552, 1.376, 15.886], [2.975, 5.552, 23.503], [1.022, 2.786, 19.342], [8.098, 5.823, 15.426], [6.469, 3.916, 19.862], [6.473, 4.112, 21.976], [6.476, 0.3, 23.509], [1.222, 1.446, 23.082], [8.222, 10.479, 21.688], [6.569, 8.922, 19.94], [5.368, 9.618, 17.824], [2.947, 9.036, 19.848], [2.908, 3.523, 19.796], [6.412, 5.531, 17.131], [4.82, 2.89, 19.349], [8.224, 6.702, 23.073], [4.72, 7.95, 21.495], [1.224, 10.481, 21.681], [1.682, 4.207, 14.284], [2.972, 2.742, 23.457], [8.219, 2.702, 21.497], [8.226, 9.703, 18.113], [8.08, 2.711, 19.274], [6.476, 7.992, 23.45], [8.223, 1.45, 23.081], [4.725, 10.477, 21.694], [2.974, 4.11, 21.981], [5.315, 6.456, 15.77], [9.782, 1.529, 19.392], [9.827, 3.989, 19.81], [2.523, 6.702, 18.335], [6.473, 9.364, 21.978], [9.973, 9.366, 21.967], [8.119, 1.321, 15.458], [4.76, 2.127, 15.903], [4.621, 4.384, 17.927], [4.724, 6.697, 23.078], [2.967, 7.995, 23.448], [9.966, 2.746, 23.459], [8.219, 7.952, 21.488], [1.323, 7.902, 19.362], [7.981, 6.66, 18.056], [9.975, 5.557, 23.5], [4.723, 5.226, 21.687], [10.332, 6.555, 16.498], [9.974, 7.997, 23.438], [4.794, 8.296, 19.202], [4.72, 2.698, 21.498], [2.972, 9.363, 21.973], [5.469, 6.688, 18.503], [8.113, 4.118, 17.777], [0.905, 8.888, 17.592], [6.42, 4.931, 12.885], [8.356, 8.069, 19.364], [9.975, 0.302, 23.498], [6.474, 5.55, 23.501], [10.121, 9.252, 19.798], [2.712, 3.246, 16.101], [9.656, 5.374, 18.066], [2.969, 0.3, 23.502], [10.105, 6.747, 19.452], [8.223, 5.229, 21.685], [1.226, 7.951, 21.484], [6.471, 2.743, 23.452], [9.972, 4.114, 21.982], [2.225, 5.866, 15.637], [6.185, 0.992, 15.294], [2.81, 4.961, 17.334], [8.779, 6.499, 13.133], [7.556, 1.582, 17.498], [3.252, 8.37, 15.053], [0.886, 2.441, 14.421], [9.986, 1.054, 16.445], [0.399, 9.964, 12.512], [10.188, 10.539, 18.13], [10.209, 9.638, 14.031], [10.331, 7.887, 14.554], [6.612, 0.247, 18.251], [0.979, 4.269, 17.922], [5.132, 5.218, 14.273], [3.54, 9.764, 13.638], [6.49, 1.291, 19.704], [8.955, 8.716, 11.817], [8.38, 2.975, 14.623], [3.39, 0.781, 15.191], [1.085, 9.962, 15.116], [1.538, 7.879, 15.872], [4.755, 1.677, 17.802], [8.244, 4.537, 13.496], [10.377, 5.116, 14.373], [5.782, 3.878, 15.657]]}, "run_times": ["melt and quench of 2 cells with the learned potential PET-MAD, 64 runs (168 atoms): 3,478 to 8,667 s each on 4 vCPUs (AMD EPYC).", "r²SCAN relaxation, 128 runs (168 atoms): 98 to 833 s each on 16 vCPUs (AMD EPYC, Intel Xeon).", "HSE06 single point, 4 runs (168 atoms): 520 to 907 s each on 16 vCPUs (AMD EPYC, Intel Xeon)."]}